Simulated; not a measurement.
{"formula": "BaSr2SnCl8", "space_group": "Pmmm", "property": "Mössbauer parameters", "of": {"nucleus": "119Sn"}, "method": {"name": "r²SCAN+rVV10", "program": "dft", "known_error": "In our tests its isomer shifts missed 27 measured ones by 0.12 mm/s on average, and its splittings were typically a quarter off, and too large for tin(II)."}, "notes": ["The parameters are for atoms at rest. Velocities are for the γ ray of 23.87 keV. The splitting has the sign of eQVzz, for the excited level's tabulated quadrupole moment Q of −132 mb (Stone, IAEA, INDC(NDS)-0833, 2021).", "The isomer shift is against CaSnO₃ or SnO₂, from the density at the nucleus by a straight line that is fitted to the measured shifts of 27 sites. How well it ranks similar crystals hasn't been tested.", "Spin–orbit coupling is left out, which can move the gradients at and beside Sn. In our tests it moved some heavy elements' by next to nothing, and Bi's in Bi₂Se₃ by over half.", "The remaining notes are on the crystal's structure and ground state.", "The gap of a halide in r²SCAN+rVV10 is typically 25 to 35% too narrow, by our tests."], "values": {"sites": {"Sn": {"isomer_shift_mm_per_s": 4.4, "quadrupole_splitting_mm_per_s": -0.12, "Vzz_1e21_V_per_m2": 1.38, "asymmetry": 0.37, "Vzz_axis": "along a"}}}, "structure": {"cell": {"a": 4.986, "b": 7.024, "c": 9.854}, "sites": [["Ba", "1a", 0, 0, 0], ["Sr", "2t", 0.5, 0.5, 0.2565], ["Sn", "1c", 0, 0, 0.5], ["Cl", "2o", 0.5, 0.2621, 0], ["Cl", "2p", 0.5, 0.2441, 0.5], ["Cl", "4u", 0, 0.255, 0.2604]], "relaxed_in": "r²SCAN+rVV10", "starting_structure": "a calculated one from the Alexandria database"}, "ground_state": {"method": "r²SCAN+rVV10", "program": "dft", "energy_above_hull_meV_per_atom": 35, "magnetic_order": "none"}, "notes_on_the_results": {"notes": ["By Löwdin's projections, Sn's valence shell holds 1.96 s and 1.21 p electrons, of which the p orbital along the axis of Vzz holds 0.40 electrons, and the two across it 0.41 each on average. These counts move charge from anions to cations, so they compare only between sites with like neighbours, and to about 0.03 electron. In our tests an imbalance of under 0.2 electron followed the gradient poorly. In a few test crystals an s electron was worth about +3.6 mm/s of shift, and a p electron −0.4.", "The remaining notes are on the crystal's structure and ground state.", "The crystal's relaxation began in space group P2/m with 12 atoms in the primitive cell, and ended within 0.03 Å of the higher symmetry of space group Pmmm."]}, "run_times": {"this_property": ["r²SCAN+rVV10 single point with electric field gradients (12 atoms, 108 k-points): 14 s on 16 vCPUs (Intel Xeon).", "r²SCAN+rVV10 single point (12 atoms, 108 k-points): 5 s on 16 vCPUs (AMD EPYC).", "Together these used 5.1 vCPU-minutes."]}}